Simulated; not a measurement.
{"formula": "Ca2GeTe3", "space_group": "Immm", "property": "band gap", "method": {"name": "HSE06, without phonons or spin–orbit coupling, but for the values that name the coupling", "program": "dft", "known_error": "In our tests on 150 semiconductors to which it gave 1 to 4 eV, HSE06 missed the measured gap by 0.3 eV on average, and was up to about 1 eV too narrow in ionic ones."}, "notes": ["The change that spin–orbit coupling makes to the gap is from HSE06 made self-consistent with it.", "Coordinates of k are in the reciprocal axes of the conventional cell."], "structure": {"cell": {"a": 4.404, "b": 6.221, "c": 13.285}, "sites": [["Ca", "4i", 0, 0, 0.3322], ["Ge", "2a", 0, 0, 0], ["Te", "2d", 0.5, 0, 0.5], ["Te", "4j", 0.5, 0, 0.1579]], "relaxed_in": "r²SCAN+rVV10", "starting_structure": "a calculated one from the Alexandria database"}, "values": {"band_gap_eV": 1.59, "gap_type": "direct", "valence_top_at": "zone-boundary point k = (0.5, 0.5, 0)", "conduction_bottom_at": "zone-boundary point k = (0.5, 0.5, 0)", "least_direct_gap_eV": 1.59, "band_gap_with_spin_orbit_eV": 1.55, "least_direct_gap_with_spin_orbit_eV": 1.55}, "ground_state": {"method": "r²SCAN+rVV10", "program": "dft", "energy_above_hull_meV_per_atom": 71, "band_gap_eV": 1.29, "band_gap_with_spin_orbit_eV": 1.26, "magnetic_order": "none"}, "notes_on_the_results": {"notes": ["The valence bands are as high at the zone-boundary point k = (0.5, 0.5, 0.5), to within 0.01 eV."]}, "run_times": {"this_property": ["HSE06 single point with band energies, 2 runs (6 atoms): 11 s (32 k-points, bands at 2 k-points) and 33 s (72 k-points, bands at 4 k-points) on 16 vCPUs (AMD EPYC).", "HSE06+SOC single point with band energies (6 atoms, 32 k-points, bands at 2 k-points): 49 s on 16 vCPUs (AMD EPYC).", "Together these used 25 vCPU-minutes."]}}